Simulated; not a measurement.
{"formula": "CaBi4S7", "space_group": "Cm", "property": "Pockels effect", "method": {"name": "r²SCAN perturbation theory for χ⁽²⁾, the Raman tensors and the Born charges, and r²SCAN+rVV10 finite displacements for the vibrations at Γ, in a clamped cell at 0 K and at low optical frequency", "program": "The DFT code, with our own scripts for combining those by Veithen, Gonze and Ghosez's formula", "known_error": "The error of these figures isn't known, since our tests against measurement counted no such run."}, "notes": ["If spin–orbit coupling, which this response leaves out, makes the real gap narrower than r²SCAN's is without it, the electrons' response is probably larger.", "Where a cation has a lone pair, as Pb, Bi and Sn can, r²SCAN can greatly overstate the polar distortion, as it did in PbTiO₃ and Sn₂P₂S₆.", "The remaining notes are on the crystal's structure and ground state.", "Without spin–orbit coupling, the gap in r²SCAN+rVV10 of a compound of Pb, Bi or Po can be far wider than the real one, as it is in PbTe and Bi₂Te₃.", "With spin–orbit coupling a gap in r²SCAN+rVV10 is usually too narrow, so it needn't be nearer the real one than the gap without."], "caution": "Some of these results are doubtful; see the notes after them.", "structure": {"cell": {"a": 13.419, "b": 3.987, "c": 11.855, "beta": 104.1}, "sites": [["Ca", "2a", 0, 0, 0], ["Bi", "2a", 0.1259, 0, 0.4453], ["Bi", "2a", 0.2505, 0, 0.8616], ["Bi", "2a", 0.425, 0, 0.5844], ["Bi", "2a", 0.767, 0, 0.1867], ["S", "2a", 0.0703, 0, 0.656], ["S", "2a", 0.1399, 0, 0.2152], ["S", "2a", 0.3804, 0, 0.072], ["S", "2a", 0.4801, 0, 0.3836], ["S", "2a", 0.6421, 0, 0.9705], ["S", "2a", 0.7868, 0, 0.4591], ["S", "2a", 0.8569, 0, 0.7868]], "relaxed_in": "r²SCAN+rVV10", "starting_structure": "a calculated one from the Alexandria database"}, "values": {"largest_r_pm_per_V": null, "largest_n3r_pm_per_V": null, "largest_n3r_over_the_permittivity_along_the_field_pm_per_V": null}, "ground_state": {"method": "r²SCAN+rVV10", "program": "dft", "energy_above_hull_meV_per_atom": 24, "magnetic_order": "none"}, "notes_on_the_results": {"notes": ["This run failed a check, so its figures are only in these notes, as calculated, and aren't given as values. A polar vibration, at 9 cm⁻¹, is too near zero to tell whether the crystal would distort, since for such a vibration a real frequency under 20 cm⁻¹ can't be told from an imaginary one. That vibration's kinetic energy is 85% Bi and 12% S. The polar vibrations' springs are so weak, above all that of the one at 9 cm⁻¹, that an error of 0.06 eV/Å² in the force constants could change the result by more than a quarter.", "The electrons' response keeps r²SCAN's own gap, which is about 1.4 eV on its k-mesh, though a mesh can miss the band edges. The cell is clamped, as above its acoustic resonances, so the part that a piezoelectric strain adds is left out.", "r in pm/V, with its electrons' and its ions' parts in brackets, and x along a, y along b and z normal to both: r₆₂ = +67.9 (+1.29, +66.6), r₄₂ = −39.2 (−1.02, −38.2), r₅₃ = +8.61 (+1.21, +7.40), r₅₁ = −6.80 (−0.83, −5.97), r₃₁ = +5.48 (+1.25, +4.23), r₁₃ = −3.91 (−0.75, −3.15), and the other independent entries are smaller.", "The largest coefficient for any polarisation of the light and direction of the field is 78.8 pm/V, for light polarised at θ = 69° from z and φ = 131° from x, and a field at θ = 84° from z and φ = 92° from x. The clamped permittivity along that field is 336.", "Of that coefficient, taken as positive, the electrons give +1.79 pm/V and the ions +77.0. The ions' largest part comes from the vibration at 9 cm⁻¹ (+79.2 pm/V, with its kinetic energy 85% on Bi and 12% on S). With the force constants stiffer by an assumed error of 0.06 eV/Å², the largest r would be about 28.1 pm/V. With them as much softer, it could change far more.", "The electrons' refractive index n at low frequency is 2.933 for light polarised at θ = 34° from z and φ = 0° from x; 3.203 at θ = 56° from z and φ = 180° from x; 3.391 along b (x lies along a, and z is normal to a and b). A field E changes the refractive index n by −n³rE/2.", "The product n³r reaches 2822 pm/V, for about the same light and field as r.", "The ratio of n³r to the clamped permittivity along the field reaches 17.9 pm/V, for light polarised at θ = 65° from z and φ = 131° from x, and a field at θ = 16° from z and φ = 64° from x. There n is 3.287, the clamped permittivity is 53.0, and r is 26.7 pm/V, of which the electrons give +1.51 pm/V and the ions +25.2. The ions' largest parts come from the vibrations at 9 cm⁻¹ (+19.4 pm/V, with its kinetic energy 85% on Bi and 12% on S) and 30 cm⁻¹ (+3.53 pm/V, with 72% on Bi and 24% on S). With the force constants stiffer by an assumed error of 0.06 eV/Å², the r in the largest n³r over the permittivity would be about 13.6 pm/V. With them as much softer, it could change far more.", "The remaining notes are on the crystal's structure and ground state.", "In a separate calculation of its elastic constants at 0 K, a strain lowered the structure's energy, so it came out mechanically unstable. These values are for it undistorted."]}, "run_times": {"this_property": ["r²SCAN DFPT Raman tensors and χ⁽²⁾ with their ground state (12 atoms, 72 k-points, 576-point k-mesh for the density and further k-points of its own for the field's response): 20 min on 16 vCPUs (AMD EPYC).", "r²SCAN+rVV10 finite-difference Γ-point phonons with their ground state, 2 runs (12 atoms): 3.3 min (80 k-points) and 11 min (320 k-points) on 16 vCPUs (AMD EPYC).", "r²SCAN DFPT permittivity and Born charges with their ground state (12 atoms, 80 k-points, further k-points of its own for the field's response): 94 s on 16 vCPUs (AMD EPYC).", "Together these used 9.6 vCPU-hours."]}}